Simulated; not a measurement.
{"formula": "Cd2Si2AsP3", "space_group": "C2", "property": "refractive index and optical absorption", "method": {"name": "r²SCAN by independent particles, moved to HSE06's gap, without excitons, local fields, phonons or spin–orbit coupling", "program": "dft", "known_error": "In our tests on 54 crystals with direct gaps over 1.2 eV, it missed the refractive index measured below the gap by 3% on average, while Abbe numbers were about a quarter too high, and absorption near the edge was often only half the measured."}, "notes": ["The onsets share the error of HSE06's gap. In our tests on 150 semiconductors to which it gave 1 to 4 eV, HSE06 missed the measured gap by 0.3 eV on average, and was up to about 1 eV too narrow in ionic ones.", "The remaining notes are on the crystal's structure and ground state.", "The gap in r²SCAN is typically 20 to 30% too narrow, by our tests."], "caution": "Some of these results are doubtful; see the notes after them.", "values": {"refractive_index_at_long_wavelengths": 3.08, "electronic_permittivity": 9.51, "refractive_index_at_589_nm": 3.49, "refractive_index_at_589_nm_by_polarisation": {"at 8° from a": 3.47, "along b": 3.49, "nearly perpendicular to the ab plane": 3.5}, "birefringence_at_long_wavelengths": 0.044, "birefringence_at_589_nm": 0.029, "abbe_number": null, "onset_of_direct_absorption_at_1_per_μm_eV": 2.55, "onset_above_band_gap_eV": 0.65, "onset_of_direct_absorption_at_10_per_μm_eV": 2.96, "direct_absorption_at_589_nm_per_μm": 0.012, "efficiency_of_an_ideal_solar_cell_0.5_μm_thick_by_direct_absorption_percent": 8.4}, "structure": {"cell": {"a": 12.007, "b": 5.73, "c": 5.77, "beta": 118.15}, "sites": [["Cd", "4c", 0.1289, 0, 0.8714], ["Si", "4c", 0.1271, 0.487, 0.3822], ["As", "2a", 0, 0.7015, 0], ["P", "2b", 0, 0.2859, 0.5], ["P", "4c", 0.2497, 0.2394, 0.2969]], "relaxed_in": "r²SCAN", "starting_structure": "a calculated one from the Open Quantum Materials Database"}, "ground_state": {"method": "r²SCAN", "program": "dft", "energy_above_hull_meV_per_atom": 3, "magnetic_order": "none"}, "notes_on_the_results": {"notes": ["Every transition is moved up by 0.38 eV, which makes the least direct gap 1.91 eV, as in HSE06. That is also its band gap.", "The transition across r²SCAN's least direct gap, at Γ, is weak: its Kane energy 2|p|²/m is 0.03 eV, as a mean over polarisations. The first transition at that point whose mean Kane energy is 1 eV or more lies 0.56 eV higher.", "Direct absorption that is under 1 per μm, but can still matter in a thick piece, begins at the least direct gap of 1.91 eV.", "Some polarisation reaches 1 per μm at 2.51 eV, and at 2.65 eV all of them do, a spread of 0.14 eV.", "Up to 9 eV, the mean ε₂, smoothed, has a peak of 18 at 4.2 eV.", "Light of 589 nm lies above the direct gap, so the index there is the real part of a complex one, which we haven't tested and which can change fast with the wavelength. The mean index rises by 0.4761 from 656 to 486 nm, for an Abbe number of 5.2, which doesn't count, since the crystal absorbs at or near those wavelengths.", "Sunlight (AM1.5G) offers 16.8 mA/cm² above the band gap of 1.91 eV, of which a film 500 nm thick on a mirror, with no reflection at its front, absorbs 5.8. With only the radiative loss of a perfect absorber with that gap, a film's efficiency would be 8.4%."]}, "run_times": {"this_property": ["HSE06 single point with band energies (8 atoms, 60 k-points, bands at 5 k-points): 41 s on 16 vCPUs (AMD EPYC).", "r²SCAN single point with independent-particle optics, 2 runs (8 atoms, 96 k-points): 9 s (1 k-point for the optics, 14 empty bands) and 2.7 min (34 empty bands) on 4 vCPUs (AMD EPYC).", "Together these used 22 vCPU-minutes."]}}